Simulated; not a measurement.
{"formula": "SrPdO3", "space_group": "R-3c", "property": "band gap", "method": {"name": "HSE06, without phonons or spin–orbit coupling, but for the values that name the coupling", "program": "dft", "known_error": "We have no test on such crystals, and in our tests on nine compounds of Pd, Pt or Ir without moments, none an oxide, fluoride or chloride, HSE06 missed the measured gap by 0.3 eV on average, either way."}, "notes": ["The change that spin–orbit coupling makes to the gap is from HSE06 made self-consistent with it.", "Coordinates of k are in the reciprocal axes of the conventional cell."], "values": {"band_gap_eV": 1.11, "gap_type": "direct", "valence_top_at": "zone-boundary point k = (0, 0.5, 1)", "conduction_bottom_at": "zone-boundary point k = (0, 0.5, 1)", "least_direct_gap_eV": 1.11, "band_gap_with_spin_orbit_eV": 1.12, "least_direct_gap_with_spin_orbit_eV": 1.12}, "structure": {"cell": {"a": 5.69, "c": 13.19}, "sites": [["Sr", "6a", 0, 0, 0.25], ["Pd", "6b", 0, 0, 0], ["O", "18e", 0.4249, 0, 0.25]], "relaxed_in": "r²SCAN", "starting_structure": "a calculated one from the Open Quantum Materials Database"}, "ground_state": {"method": "r²SCAN", "program": "dft", "energy_above_hull_meV_per_atom": 55, "band_gap_eV": 0.24, "magnetic_order": "none"}, "notes_on_the_results": {"notes": ["The remaining notes are on the crystal's structure and ground state.", "Another structure of this formula, one from OQMD in space group C222_1, lies 46 meV per atom below the crystal."]}, "run_times": {"this_property": ["HSE06 single point with band energies (10 atoms, 5×5×5 k-mesh, bands at 2 k-points): 27 s on 16 vCPUs (Intel Xeon).", "r²SCAN+SOC single point with band energies (10 atoms, 98 k-points, with a search for the band edges over many further k-points): 9 s on 16 vCPUs (Intel Xeon).", "HSE06+SOC single point with band energies (10 atoms, 5×5×5 k-mesh, bands at 1 k-point): 4.2 min on 16 vCPUs (Intel Xeon).", "Together these used 76 vCPU-minutes."]}}